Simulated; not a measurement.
{"formula": "Sc3Mg2Co", "space_group": "Cmmm", "property": "relaxed structure and formation energy", "method": {"name": "r²SCAN", "program": "dft", "known_error": "On magnetic metals in our tests, it missed measured formation enthalpies by 0.08 eV per atom and volumes by 2% on average. Its competing phases and elements may have used any of our builds. Put on one zero, their energies agreed within 0.13 meV per atom in nine of ten, but about one magnetic run in fifty ended in another state."}, "notes": ["A learned potential took the relaxation's first steps, and DFT finished it. No distortion of lower symmetry was looked for, except any that an order of spins or orbitals brings, so the crystal may be unstable against one.", "The hull is built from a list of measured and predicted phases of these elements, in the same method. Most of those were relaxed by a learned potential and then loosely by DFT, which in a few left the potential's cell as it was.", "In our tests the cohesive energies of 22 transition metals missed by 0.4 eV per atom on average, and a compound carries its elements' errors in proportion.", "The states at the Fermi level are averaged over about 0.1 eV.", "A label such as Sc1 counts that element's sites, in the structure's order.", "The formation energy is relative to hcp Sc (ferromagnetic in r²SCAN, unlike the real metal; the moments lower that metal by about 40 meV per Sc atom), hcp Mg and ferromagnetic fcc Co (lower in r²SCAN than its usual form).", "Our list of phases has no other structure of this formula, so none was compared.", "r²SCAN puts the magnetic metals Cr, Fe and Co too low in energy beside many of their compounds, so one that has been made can seem unstable, most of all where that element is among its competing phases. In our tests, the formation energies of CoSb, Co₂P, Zr₂Co, HfCo₂, FeGe, FeSi and Cr₃Si lay about 0.1 to 0.2 eV per atom above measured ones, but those of Pt's alloys with Cr or Fe (CrPt₃, FePt, FePt₃ and Fe₃Pt) lay about as far below."], "caution": "Some of these results are doubtful; see the notes after them.", "structure": {"cell": {"a": 4.992, "b": 15.946, "c": 3.302}, "sites": [["Sc", "2a", 0, 0, 0], ["Sc", "4j", 0, 0.3815, 0.5], ["Mg", "4i", 0, 0.1983, 0], ["Co", "2b", 0.5, 0, 0]], "relaxed_in": "r²SCAN", "before_relaxation": {"source": "a calculated one from the Alexandria database", "space_group": "Cmmm", "cell": {"a": 5.014, "b": 15.922, "c": 3.304}, "sites": [["Sc", "2a", 0, 0, 0], ["Sc", "4j", 0, 0.383, 0.5], ["Mg", "4i", 0, 0.1981, 0], ["Co", "2b", 0.5, 0, 0]]}}, "values": {"formation_energy_eV_per_atom": -0.018, "energy_above_hull_meV_per_atom": 147, "cohesive_energy_eV_per_atom": 3.39, "band_gap_eV": 0.0, "states_at_fermi_level_per_eV_per_atom": 1.02, "unenhanced_sommerfeld_coefficient_mJ_per_K2_per_mol_of_atoms": 2.41, "density_g_per_cm3": 3.06, "volume_Å3_per_atom": 21.91, "magnetic_order": "antiferromagnetic", "kind_of_order_is_decided_in_this_method": false, "net_moment_μB_per_formula_unit": 0.0, "dimensions_of_bonding": 3, "is_polar": false, "nearest_neighbours_Å": {"Sc–Co": 2.5, "Mg–Mg": 2.99}, "neighbours": {"Sc1": "2 Co at 2.50 Å (180° apart), 2 Mg at 3.16 Å and 10 Sc (2 at 3.30 and 8 at 3.54 Å)", "Sc2": "2 Co at 2.51 Å (82° apart), 6 Mg (4 at 3.25 and 2 at 3.36 Å) and 6 Sc (2 at 3.30 and 4 at 3.54 Å)", "Mg": "4 Mg (2 at 2.99 and 2 at 3.30 Å) and 7 Sc (1 at 3.16, 4 at 3.25 and 2 at 3.36 Å)", "Co": "6 Sc (2 at 2.50 and 4 at 2.51 Å) [octahedron, angles 82 to 98°]"}, "shortest_distances_of_other_pairs_Å": {"Co–Co": 3.3}, "lowest_mixture_of_other_formulas": [{"formula": "Sc2MgCo", "space_group": "P4/mmm", "share_of_atoms": 0.667, "formation_energy_eV_per_atom": -0.228, "structure_is_by_analogy": true}, {"formula": "ScMg", "space_group": "Pm-3m", "share_of_atoms": 0.333, "formation_energy_eV_per_atom": -0.039, "structure_is_from": "the Materials Project"}], "energy_above_that_mixture_meV_per_atom": 147}, "notes_on_the_results": {"notes": ["The magnetic order is undecided, since the lowest states are too close to rank with confidence. DFT often gives a metal weak moments that the real one lacks, so this one's may not be real."]}, "run_times": {"relaxation_and_ground_state": ["The learned potential PET-OMat, first guess at the structure, which DFT may not use (6 atoms): 9 s on 4 vCPUs (AMD EPYC).", "r²SCAN single point, 8 runs (6 atoms): from 10 s (336 k-points, light settings) to 48 s (640 k-points, spin-polarised) on 4 vCPUs (Intel Xeon), summing to 2.6 min.", "r²SCAN single point, 6 runs (12 atoms, spin-polarised): from 8 s (192 k-points, light settings) to 43 s (162 k-points, light settings) on 16 vCPUs, summing to 2.5 min.", "r²SCAN relaxation, 5 runs: from 18 s (6 atoms, 640 k-points, 4 steps) to 41 s (12 atoms, 144 k-points, spin-polarised, 9 steps) on 16 vCPUs, summing to 2.4 min.", "r²SCAN single point with band energies (12 atoms, 320 k-points, bands at 180 k-points, spin-polarised): 23 s on 16 vCPUs (AMD EPYC).", "Together these used 96 vCPU-minutes."]}}